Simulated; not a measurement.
{"formula": "InSe", "space_group": "C2/m", "property": "spin–orbit splittings at the band edges", "method": {"name": "r²SCAN with spin–orbit coupling", "program": "dft", "known_error": "In our tests on 11 semiconductors with no atom heavier than tellurium, r²SCAN's split-off energies were typically 5% under the measured ones (in Carrier and Wei, arXiv:cond-mat/0403409), while its gaps are usually too narrow, and its spin splittings have had only one test against measurement (Sakano et al., arXiv:1205.3005)."}, "notes": ["The bands, and so the gap, were made self-consistent with spin–orbit coupling, with no atom moved.", "The crystal has an inversion, which with time reversal keeps every level twofold, so no band's spins are split.", "Coordinates of k are in the reciprocal axes of the conventional cell.", "The remaining notes are on the crystal's structure and ground state.", "A crystal with this formula and space group has been made, but this one began from another, predicted structure, and needn't have the same arrangement of atoms.", "The gap in r²SCAN+rVV10 is typically 20 to 30% too narrow, by our tests."], "caution": "The crystal's structure or ground state is in some doubt; see the notes after the results.", "values": {"r²SCAN_gap_without_the_coupling_eV": 1.56, "r²SCAN_gap_with_the_coupling_eV": 1.53, "valence_top_at": "near k = (0.83, 0, −0.19)", "conduction_bottom_at": "near k = (0.67, 0, −0.06)", "valence_spin_splitting_meV": 0, "valence_spin_splitting_coefficient_α_eV_Å": 0, "conduction_spin_splitting_meV": 0, "conduction_spin_splitting_coefficient_α_eV_Å": 0}, "measured": ["Measured on InSe (ε and β): band gap 1.25 eV (298 K, direct, approximate).", "Measured on InSe (hexagonal): band gap 1.32 eV (30 K).", "Measured on InSe (γ, R3m): band gap 1.29 eV."], "structure": {"cell": {"a": 11.366, "b": 4.035, "c": 6.113, "beta": 121.91}, "sites": [["In", "4i", 0.1393, 0, 0.0792], ["Se", "4i", 0.1883, 0, 0.6856]], "relaxed_in": "r²SCAN+rVV10", "starting_structure": "a calculated one from the Alexandria database"}, "ground_state": {"method": "r²SCAN+rVV10", "program": "dft", "energy_above_hull_meV_per_atom": 36, "magnetic_order": "none"}, "notes_on_the_results": {"notes": ["Without the coupling, neither edge is a threefold level that lies clear of the other bands, so no split-off energy is given.", "The remaining notes are on the crystal's structure and ground state.", "The crystal lies 36 meV per atom above another structure of this formula, one from the Materials Project in space group R3m."]}, "run_times": {"this_property": ["r²SCAN single point, 2 runs (4 atoms): 6 s (80 k-points) and 9 s (320 k-points) on 4 vCPUs (AMD EPYC).", "r²SCAN single point with band energies, 4 runs (4 atoms, 80 k-points): from 5 s (bands at 15 k-points) to 12 s (bands at 154 k-points) on 4 vCPUs (AMD EPYC), summing to 30 s.", "r²SCAN+SOC single point with band energies (4 atoms, 80 k-points, with a search for the band edges over many further k-points): 6 s on 16 vCPUs (AMD EPYC).", "Together these used 4.6 vCPU-minutes."]}}